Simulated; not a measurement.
{"formula": "C20H36Sn2", "space_group": "P-1", "property": "spin–orbit splittings at the band edges", "method": {"name": "r²SCAN with spin–orbit coupling", "program": "dft", "known_error": "In our tests on 11 semiconductors with no atom heavier than tellurium, r²SCAN's split-off energies were typically 5% under the measured ones (in Carrier and Wei, arXiv:cond-mat/0403409), while its gaps are usually too narrow, and its spin splittings have had only one test against measurement (Sakano et al., arXiv:1205.3005)."}, "notes": ["The bands, and so the gap, were made self-consistent with spin–orbit coupling, with no atom moved.", "The crystal has an inversion, which with time reversal keeps every level twofold, so no band's spins are split.", "Coordinates of k are in the reciprocal axes of the conventional cell.", "The remaining notes are on the crystal's structure and ground state.", "In a crystal of molecules, the gap in r²SCAN+rVV10 was typically 35 to 45% narrower than by G₀W₀ in our tests."], "values": {"r²SCAN_gap_without_the_coupling_eV": 2.55, "r²SCAN_gap_with_the_coupling_eV": 2.55, "valence_top_at": "zone-boundary point k = (0.5, 0.5, 0.5)", "conduction_bottom_at": "Γ", "valence_spin_splitting_meV": 0, "valence_spin_splitting_coefficient_α_eV_Å": 0, "conduction_spin_splitting_meV": 0, "conduction_spin_splitting_coefficient_α_eV_Å": 0}, "structure": {"cell": {"a": 7.002, "b": 8.232, "c": 9.615, "alpha": 78.29, "beta": 77.74, "gamma": 69.81}, "sites": [["Sn", "2i", 0.0302, 0.2458, 0.2989], ["C", "2i", 0.0221, 0.0666, 0.1684], ["C", "2i", 0.034, 0.4651, 0.9359], ["C", "2i", 0.1305, 0.4602, 0.1543], ["C", "2i", 0.176, 0.5704, 0.244], ["C", "2i", 0.2469, 0.1226, 0.449], ["C", "2i", 0.2433, 0.3508, 0.9328], ["C", "2i", 0.2667, 0.6461, 0.5767], ["C", "2i", 0.3053, 0.3517, 0.0595], ["C", "2i", 0.3672, 0.2437, 0.8166], ["C", "2i", 0.4852, 0.736, 0.8995], ["H", "2i", 0.0191, 0.1321, 0.0579], ["H", "2i", 0.0418, 0.6293, 0.3206], ["H", "2i", 0.1138, 0.9756, 0.7951], ["H", "2i", 0.1596, 0.9526, 0.1722], ["H", "2i", 0.1692, 0.0669, 0.5483], ["H", "2i", 0.2247, 0.6764, 0.1746], ["H", "2i", 0.3052, 0.2181, 0.475], ["H", "2i", 0.2822, 0.5197, 0.5493], ["H", "2i", 0.3002, 0.493, 0.3052], ["H", "2i", 0.2695, 0.2001, 0.7675], ["H", "2i", 0.2844, 0.7352, 0.4776], ["H", "2i", 0.3875, 0.6296, 0.6384], ["H", "2i", 0.3773, 0.0185, 0.4053], ["H", "2i", 0.4473, 0.3165, 0.7299], ["H", "2i", 0.3918, 0.8372, 0.9659], ["H", "2i", 0.4004, 0.6423, 0.9121], ["H", "2i", 0.4839, 0.1269, 0.8584], ["H", "2i", 0.5096, 0.2019, 0.2127]], "relaxed_in": "r²SCAN+rVV10", "starting_structure": "a measured one from the Crystallography Open Database"}, "ground_state": {"method": "r²SCAN+rVV10", "program": "dft", "energy_above_hull_meV_per_atom": 126, "magnetic_order": "none"}, "notes_on_the_results": {"notes": ["Without the coupling, neither edge is a threefold level that lies clear of the other bands, so no split-off energy is given.", "The remaining notes are on the crystal's structure and ground state.", "Its volume ends 7% smaller than in the measured structure from which it began. The calculation leaves out thermal and zero-point expansion."]}, "run_times": {"this_property": ["r²SCAN single point, 2 runs (58 atoms): 5 s (18 k-points) and 14 s (90 k-points) on 16 vCPUs (AMD EPYC).", "r²SCAN single point with band energies, 2 runs (58 atoms, 18 k-points): 8 s (bands at 29 k-points) and 14 s (bands at 93 k-points) on 16 vCPUs (AMD EPYC).", "r²SCAN+SOC single point with band energies (58 atoms, 18 k-points, with a search for the band edges over many further k-points): 13 s on 16 vCPUs (AMD EPYC).", "Together these used 14 vCPU-minutes."]}}